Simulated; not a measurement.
{"formula": "Y6RuO12", "space_group": "R-3", "property": "band gap and magnetic moments under pressure", "method": {"name": "r²SCAN, from cells of slightly less and more volume with the shape and atoms relaxed, at 0 K", "program": "dft", "known_error": "In our tests of r²SCAN on nine mostly stiff crystals without moments, the gap's dE/d ln V was on average 1.0 eV from the measured one and its dE/dP 7 meV per GPa, though a soft crystal's error per GPa can be many times that, and those tests say nothing of a magnet's slopes."}, "notes": ["The remaining notes are on the crystal's structure and ground state.", "r²SCAN can choose the wrong magnetic order, or give one to a crystal that really has none."], "caution": "Some of these results are doubtful; see the notes after them.", "values": {"gap_slope_with_pressure_meV_per_GPa": -5.4, "gap_slope_with_log_volume_eV": 0.82, "least_direct_gap_slope_with_log_volume_eV": 0.71, "log_moment_slope_with_log_volume": -0.02, "hydrostatic_bulk_modulus_GPa": 153}, "structure": {"cell": {"a": 9.736, "c": 9.324}, "sites": [["Y", "18f", 0.0433, 0.2555, 0.6446], ["Ru", "3a", 0, 0, 0], ["O", "18f", 0.0328, 0.2241, 0.401], ["O", "18f", 0.0406, 0.1848, 0.889]], "relaxed_in": "r²SCAN", "starting_structure": "a calculated one from the Alexandria database"}, "ground_state": {"method": "r²SCAN", "program": "dft", "energy_above_hull_meV_per_atom": 14, "band_gap_eV": 0.08, "magnetic_order": "ferromagnetic", "kind_of_order_is_decided_in_this_method": false}, "notes_on_the_results": {"notes": ["With 1% less and more volume (steps of 0.01 in ln V), and the shape and atoms relaxed, in the same magnetic order, the pressure changes by +1.56 and −1.49 GPa, which is a bulk modulus of 153 GPa. Each 1% of volume changes a by 0.33%, as a mean over directions in its plane, and c by 0.34%.", "The r²SCAN gap changes by −8 meV when squeezed and by +8 meV when stretched, so dE/d ln V is 0.82 eV and dE/dP is −5.4 meV per GPa.", "The least direct gap changes by −7 meV when squeezed and by +7 meV when stretched, so its dE/d ln V is 0.71 eV and its dE/dP is −4.6 meV per GPa.", "The integral of the spin density's size, which is 0.12 μB per atom, changes by +0.02% when squeezed and by −0.02% when stretched, so d ln m/d ln V is −0.02. The net moment doesn't change.", "A slope of under 1 eV in the volume is within the method's error, so even its sign is unsure.", "The remaining notes are on the crystal's structure and ground state.", "The magnetic order is undecided, since the lowest states are too close to rank with confidence.", "A distortion to a lower symmetry strains the crystal by up to 0.7% and shifts atoms by up to 0.04 Å, which is averaged out in the structure that is given.", "Without a U, the gap in r²SCAN of a compound with moments on an open d shell can be several times too narrow.", "The ground state leaves out spin–orbit coupling, which is strong on Ru, and can change or remove the moments, and with them the order and any gap."]}, "run_times": {"this_property": ["r²SCAN relaxation in a fixed cell, 9 runs (19 atoms, 392 k-points, spin-polarised): from 3.6 min (1 step) to 12 min (7 steps) on 16 vCPUs, summing to 54 min.", "r²SCAN single point with band energies, 3 runs (19 atoms, 392 k-points, spin-polarised): from 88 s (bands at 511 k-points) to 92 s (bands at 518 k-points) on 16 vCPUs (AMD EPYC), summing to 4.5 min.", "Together these used 16 vCPU-hours."]}}